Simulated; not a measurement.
{"formula": "Tl3BiS3", "space_group": "P2_1/m", "property": "effective masses", "method": {"name": "r²SCAN+rVV10 without spin–orbit coupling or phonons, as the bare bands' conductivity masses, averaged over each edge's carriers at 300 K", "program": "The DFT code and BoltzTraP2 26.3.1", "known_error": "Without spin–orbit coupling, masses in compounds of Tl, Pb, Bi, Po or At can be far off, and in our tests on two lead chalcogenides were about four times the measured ones or more."}, "notes": ["A carrier's mass is the harmonic mean over directions.", "The distance to the next band is the least at one k-point, among the states within 0.1 eV of the edge.", "Spin–orbit coupling on its heavy atoms can change the masses markedly.", "Coordinates of k are in the reciprocal axes of the conventional cell.", "The remaining notes are on the crystal's structure and ground state.", "The ground state's two gaps alone don't show whether spin–orbit coupling has inverted the bands.", "Without spin–orbit coupling, the gap in r²SCAN+rVV10 of a compound of Pb, Bi or Po can be far wider than the real one, as it is in PbTe and Bi₂Te₃.", "With spin–orbit coupling a gap in r²SCAN+rVV10 is usually too narrow, unless the bands are inverted, so it needn't be nearer the real one than the gap without."], "caution": "Some of these results are doubtful; see the notes after them.", "values": {"electron_mass_mₑ": 0.38, "electron_masses_by_direction_mₑ": {"at 6° from the normal to the ab plane": 0.22, "along b": 0.5, "at 6° from a": 0.82}, "electron_density_of_states_mass_mₑ": 1.1, "effective_density_of_conduction_states_at_300_K_per_cm3": 2.7e+19, "conduction_bottom_at": "near k = (0.09, 0.48, −0.02)", "distance_to_the_next_conduction_band_eV": 0.0, "hole_mass_mₑ": 0.32, "hole_masses_by_direction_mₑ": {"at 2° from the normal to the ab plane": 0.48, "across that direction": 0.28}, "hole_density_of_states_mass_mₑ": 0.53, "effective_density_of_valence_states_at_300_K_per_cm3": 9.8e+18, "valence_top_at": "near k = (0.12, 0, −0.16)", "distance_to_the_next_valence_band_eV": 0.09}, "structure": {"cell": {"a": 8.456, "b": 4.102, "c": 11.733, "beta": 98.6}, "sites": [["Tl", "2e", 0.0997, 0.25, 0.3475], ["Tl", "2e", 0.1763, 0.25, 0.8557], ["Tl", "2e", 0.6724, 0.25, 0.8878], ["Bi", "2e", 0.6092, 0.25, 0.3824], ["S", "2e", 0.1634, 0.25, 0.6009], ["S", "2e", 0.5774, 0.25, 0.1442], ["S", "2e", 0.6265, 0.25, 0.6263]], "relaxed_in": "r²SCAN+rVV10", "starting_structure": "a calculated one from the Alexandria database"}, "ground_state": {"method": "r²SCAN+rVV10", "program": "dft", "energy_above_hull_meV_per_atom": 7, "magnetic_order": "none"}, "notes_on_the_results": {"notes": ["Spin–orbit coupling may invert these bands, which would make these masses false.", "The remaining notes are on the crystal's structure and ground state.", "Learned potentials relaxed some other structures of this formula and put them higher, and DFT didn't calculate them, so one may still be lower."]}, "run_times": {"this_property": ["r²SCAN+rVV10 single point with band energies, 6 runs (14 atoms, 24 k-points): from 11 s (bands at 44 k-points) to 26 s (bands at 320 k-points) on 16 vCPUs (Intel Xeon), summing to 2.0 min.", "r²SCAN+rVV10 single point with band energies (14 atoms, 24 k-points, bands at 2 k-points): 16 s on 4 vCPUs (Intel Xeon).", "BoltzTraP2, band interpolation and Boltzmann transport (14 atoms, 4 bands, 784 irreducible k-points): 21 s on 4 vCPUs (AMD EPYC).", "Together these used 34 vCPU-minutes."]}}